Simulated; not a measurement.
{"formula": "CaPdIn", "space_group": "Pnma", "property": "Raman spectrum", "method": {"name": "harmonic modes at Γ, from force constants by perturbation theory in r²SCAN", "program": "The DFT code, with our own scripts for the modes and their symmetries", "known_error": "In our tests on 8 metals, half of 23 measured Raman lines were met within 2.1%, but three were 13 to 15% off."}, "notes": ["The lines' areas aren't calculated.", "The k-points can move a metal's low modes far: in our tests a denser mesh raised one by half in one metal, and made a large imaginary one real in another."], "caution": "Some of these results are doubtful; see the notes after them.", "structure": {"cell": {"a": 7.318, "b": 4.395, "c": 8.444}, "sites": [["Ca", "4c", 0.0323, 0.25, 0.1786], ["Pd", "4c", 0.2697, 0.25, 0.8736], ["In", "4c", 0.1469, 0.25, 0.5623]], "relaxed_in": "r²SCAN", "starting_structure": "a calculated one from the Materials Project"}, "values": {"lines_allowed_by_symmetry": 18, "strongest_line_cm-1": null, "strongest_line_percent_of_area": null, "strongest_line_efficiency_1e-9_per_cm_per_sr": null, "total_efficiency_1e-9_per_cm_per_sr": null, "lines": [{"frequency_cm-1": 62, "symmetry": "Ag", "kinetic_energy_and_motion": "Pd 64%, In 33%"}, {"frequency_cm-1": 72, "symmetry": "Ag", "kinetic_energy_and_motion": "Pd 53%, In 36%"}, {"frequency_cm-1": 75, "symmetry": "B3g", "kinetic_energy_and_motion": "Pd 62%, In 38%"}, {"frequency_cm-1": 86, "symmetry": "B1g", "kinetic_energy_and_motion": "Pd 59%, In 40%"}, {"frequency_cm-1": 90, "symmetry": "B2g", "kinetic_energy_and_motion": "Pd 68%, In 31%"}, {"frequency_cm-1": 112, "symmetry": "B2g", "kinetic_energy_and_motion": "In 67%, Pd 23%"}, {"frequency_cm-1": 114, "symmetry": "Ag", "kinetic_energy_and_motion": "In 59%, Pd 32%"}, {"frequency_cm-1": 117, "symmetry": "B1g", "kinetic_energy_and_motion": "In 36%, Ca 32%, Pd 31%"}, {"frequency_cm-1": 121, "symmetry": "B2g", "kinetic_energy_and_motion": "In 53%, Pd 41%"}, {"frequency_cm-1": 128, "symmetry": "B2g", "kinetic_energy_and_motion": "Pd 68%, In 32%"}, {"frequency_cm-1": 139, "symmetry": "B3g", "kinetic_energy_and_motion": "In 60%, Pd 36%"}, {"frequency_cm-1": 142, "symmetry": "Ag", "kinetic_energy_and_motion": "Ca 88%"}, {"frequency_cm-1": 152, "symmetry": "Ag", "kinetic_energy_and_motion": "In 54%, Pd 42%"}, {"frequency_cm-1": 163, "symmetry": "B3g", "kinetic_energy_and_motion": "Ca 96%"}, {"frequency_cm-1": 172, "symmetry": "B1g", "kinetic_energy_and_motion": "Ca 67%, In 23%"}, {"frequency_cm-1": 177, "symmetry": "B2g", "kinetic_energy_and_motion": "Ca 95%"}, {"frequency_cm-1": 184, "symmetry": "Ag", "kinetic_energy_and_motion": "Ca 85%"}, {"frequency_cm-1": 191, "symmetry": "B2g", "kinetic_energy_and_motion": "Ca 88%"}], "optical_modes_by_where_symmetry_allows_them": {"Raman": "6Ag + 3B1g + 6B2g + 3B3g", "infrared": "5B1u + 2B2u + 5B3u", "neither Raman nor infrared": "3Au"}}, "ground_state": {"method": "r²SCAN", "program": "dft", "energy_above_hull_meV_per_atom": 0, "magnetic_order": "none"}, "notes_on_the_results": {"notes": ["In r²SCAN the crystal has no gap, so any laser would be in resonance.", "A separate calculation of its harmonic spectrum, by frozen waves, found no imaginary mode at its own wavevectors."]}, "run_times": {"this_property": ["r²SCAN DFPT Γ-point phonons with their ground state (12 atoms, 320 k-points): 20 min on 16 vCPUs (AMD EPYC)."]}}